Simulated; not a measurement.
{"material": "amorphous Si₃₇As₃₃Se₃₀", "nominal_atomic_percent": {"As": 33.0, "Se": 30.0, "Si": 37.0}, "how_its_cells_were_made": "A learned potential (a NEP) cooled 6 melts of about 100 atoms (starting temperature 1200 K) at 0.7 K/ps, under 0.3 GPa, and another, PET-MAD, annealed them. VASP, in r²SCAN+rVV10 without spin, then relaxed each glass's atoms and volume at 0 K. The melts were cooled under a load, which was chosen to bring six trial glasses near their measured densities. So fast a quench leaves more disorder than a real glass has, and the composition may really crystallise or unmix.", "cell": "Number 3 of 6. One cell's values scatter about the glass's.", "atoms_in_the_cell": {"As": 32, "Se": 29, "Si": 36}, "structure": {"method": "A learned potential's quench, last relaxed in r²SCAN+rVV10 by our DFT code.", "cubic_cell_side_angstrom": 13.651, "positions_angstrom": {"As": [[1.75, 1.75, 10.53], [13.36, 5.21, 9.94], [3.56, 0.15, 6.15], [8.48, 10.23, 4.05], [5.47, 6.68, 5.29], [3.74, 12.87, 9.01], [7.62, 7.36, 2.2], [5.59, 10.38, 11.03], [6.85, 11.06, 7.34], [10.32, 2.47, 2.85], [3.1, 10.7, 8.06], [10.55, 12.29, 4.33], [9.05, 5.46, 2.69], [3.28, 7.39, 6.25], [13.45, 10.36, 6.32], [12.37, 7.18, 2.34], [13.07, 1.66, 11.34], [4.24, 12.11, 1.06], [3.25, 11.37, 5.69], [5.74, 6.85, 12.22], [12.29, 3.03, 9.44], [11.46, 10.83, 1.05], [10.81, 0.29, 8.05], [5.57, 4.31, 2.19], [10.06, 11.64, 8.01], [6.16, 13.17, 8.38], [12.37, 8.09, 12.34], [3.49, 11.63, 11.14], [10.95, 4.84, 13.42], [8.86, 8.3, 0.36], [9.84, 8.54, 5.34], [4.01, 1.05, 3.9]], "Se": [[7.08, 1.37, 1.41], [2.21, 4.97, 3.66], [6.45, 0.35, 11.93], [1.26, 0.61, 6.64], [6.11, 9.58, 3.89], [3.96, 7.51, 1.83], [1.07, 10.15, 2.71], [13.57, 6.25, 6.44], [2.48, 7.9, 9.97], [6.0, 7.65, 8.65], [8.93, 9.56, 10.95], [6.4, 4.46, 5.86], [1.55, 1.32, 0.82], [2.45, 9.02, 13.14], [4.06, 3.57, 13.13], [10.47, 13.05, 11.59], [7.6, 0.71, 5.21], [7.69, 3.81, 12.6], [10.0, 2.9, 10.23], [7.67, 11.46, 0.59], [2.91, 3.6, 6.92], [10.45, 3.71, 6.34], [11.92, 8.41, 8.68], [13.55, 11.67, 9.9], [0.69, 5.07, 0.18], [5.53, 3.64, 9.59], [13.26, 3.39, 4.24], [9.48, 6.33, 9.94], [11.36, 0.91, 1.36]], "Si": [[2.89, 1.5, 12.64], [12.15, 13.47, 10.07], [11.42, 2.19, 4.9], [10.95, 7.19, 0.41], [12.0, 5.06, 5.23], [3.85, 6.88, 8.47], [12.2, 10.65, 8.32], [0.17, 12.63, 5.52], [11.6, 10.14, 4.82], [10.73, 8.15, 10.62], [12.81, 5.7, 12.22], [12.01, 12.66, 2.47], [5.57, 11.26, 5.37], [0.67, 12.38, 3.18], [5.3, 9.88, 8.68], [12.5, 9.51, 2.73], [8.05, 2.01, 3.39], [9.22, 11.7, 10.25], [2.01, 5.45, 5.85], [7.33, 4.24, 3.79], [5.75, 4.56, 11.67], [9.24, 10.23, 1.71], [5.93, 13.22, 4.13], [10.7, 6.67, 3.98], [1.79, 4.15, 10.42], [2.67, 13.51, 2.28], [5.81, 6.4, 1.0], [6.89, 12.29, 10.43], [4.31, 5.88, 3.39], [2.44, 5.17, 12.41], [9.57, 4.72, 11.53], [11.77, 0.04, 5.84], [4.37, 13.27, 12.61], [6.37, 12.88, 1.87], [3.52, 4.61, 8.88], [3.34, 7.34, 12.09]]}}, "density": {"method": "The volume that VASP's r²SCAN+rVV10 gave after the learned potential's quench.", "known_error": "It was about 4% under the measured density in 32 chalcogenide glasses and films.", "g_per_cm3": 3.72}, "thermal_conductivity": {"method": "Calculated by the harmonic theory of Allen and Feldman, in r²SCAN+rVV10 without spin, by our plane-wave PAW DFT code. That relaxed the cell's atoms again at its volume, to 0.003 eV/Å, and found its force constants by perturbation theory, at 300 eV and Γ. They were interpolated to 4×4×4 wavevectors, with the long-ranged forces of the Born charges. A mode's diffusivity sums its couplings to the others by the heat flux, and we gave that sum's delta function a Gaussian's standard deviation of 0.62 meV, which is four spacings of the lower half of the modes. The modes have Bose–Einstein statistics, and the structure is frozen at every temperature. Anharmonicity, the long free paths of sound waves, any electrons' heat and a film's interfaces are left out.", "known_error": "It usually reads low, and it failed its check on changes. For about 35 chalcogenide glasses and films at room temperature, it gave a median of about 0.75 of the measured value, and 0.6 to 1.15 for eight in ten. Most bulk selenides read about 0.7, as did Ge₂Sb₂Te₅, the best-measured film, while one laboratory's films and two Te-rich glasses mostly read high. It followed the changes among bulk Ge–Ga–Se glasses, but among like tellurides it did worse than assuming none. Other temperatures are unchecked, and many such glasses soften or crystallise below 600 K.", "at_300_k_w_per_m_k": 0.2, "along_x_y_and_z_at_300_k_w_per_m_k": [0.224, 0.191, 0.185], "by_temperature_w_per_m_k": {"100 K": 0.164, "150 K": 0.182, "200 K": 0.191, "250 K": 0.197, "300 K": 0.2, "400 K": 0.204, "500 K": 0.206, "600 K": 0.207}}, "dielectric_response": {"method": "Perturbation theory in r²SCAN+rVV10 by our DFT code, on one shifted k-point, with the ions' part from the harmonic modes at Γ. One soft mode can dominate that part in a cell.", "known_error": "These weren't checked against measurements, and defect levels in a quenched cell's gap can inflate them. In 99 chalcogenide cells the electronic constant was a median 6% above that of a method in VASP, and the static one 9%.", "electronic_dielectric_constant": 7.92, "static_dielectric_constant": 9.67, "mean_born_charges_e": {"As": -0.43, "Se": -1.44, "Si": 1.54}}, "run_times": ["r²SCAN+rVV10 relaxation, perturbation theory with a field and Allen–Feldman sums in our DFT code (97 atoms): 575 s on 16 vCPUs (AMD EPYC)."]}